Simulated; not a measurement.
{"formula": "HfTaPd6", "space_group": "P6_3/mmc", "property": "plasma frequency and Fermi velocity", "method": {"name": "r²SCAN", "program": "The DFT code and BoltzTraP2 26.3.1", "known_error": "In our tests on 28 metals, its plasma frequencies missed the measured ones by 13% in the median and were mostly too high, most of all in the magnets Fe and FeSn, at 1.7 and 2.6 times the measured."}, "notes": ["BoltzTraP2 interpolated the bands from 76 irreducible k-points. The sums over the Fermi surface are at 300 K, without spin–orbit coupling. The plasma frequency is Drude's, unscreened. All electrons are taken to have one mean free path λ, which isn't calculated. Correlations that make electrons heavier are left out."], "structure": {"cell": {"a": 5.564, "c": 9.246}, "sites": [["Hf", "2c", "1/3", "2/3", 0.25], ["Ta", "2a", 0, 0, 0], ["Pd", "6g", 0.5, 0, 0], ["Pd", "6h", 0.8345, 0.669, 0.25]], "relaxed_in": "r²SCAN", "starting_structure": "a calculated one, made by putting other elements into a structure from the Materials Project or the Crystallography Open Database and relaxing it with the learned potential PET-OMat"}, "values": {"plasma_frequency_eV": 2.92, "rms_fermi_velocity_1e5_m_per_s": 3.95, "resistivity_times_mean_free_path_1e-16_ohm_m2": 27.1, "lowest_plasma_frequency_eV": 2.23, "highest_plasma_frequency_eV": 3.2, "resistivity_times_mean_free_path_along_best_axis_1e-16_ohm_m2": 21.8, "resistivity_times_mean_free_path_along_worst_axis_1e-16_ohm_m2": 52.6}, "ground_state": {"method": "r²SCAN", "program": "dft", "energy_above_hull_meV_per_atom": 29, "magnetic_order": "none"}, "notes_on_the_results": {"notes": ["The plasma frequency is 3.20 eV in the ab plane and 2.23 along c, with a root mean square of 2.92. On their own k-mesh, these sums have 0.32 states per eV and atom at the Fermi level.", "The resistivity times λ is 21.8 × 10⁻¹⁶ Ω m² in the ab plane and 52.6 along c, with a harmonic mean of 27.1."]}, "run_times": {"this_property": ["r²SCAN single point with band energies, 3 runs (16 atoms, 245 k-points): from 9 s (bands at 36 k-points) to 68 s (bands at 320 k-points) on 16 vCPUs, summing to 2.0 min.", "BoltzTraP2, band interpolation and Boltzmann transport, 2 runs (16 atoms, 7 bands): 4 s (76 irreducible k-points) and 5 s (36 irreducible k-points) on 4 vCPUs (AMD EPYC).", "Together these used 32 vCPU-minutes."]}}